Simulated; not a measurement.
{"formula": "YMnO3", "space_group": "P6_3cm", "property": "relaxed structure and ground state", "method": {"name": "r²SCAN", "program": "ABINIT 10.8.3", "in_general": "The crystal is relaxed with density functional theory in ABINIT, a plane-wave PAW code, using r²SCAN, a meta-GGA functional, with spin. DFT starts from a learned potential's guess (PET-MAD or PET-OMat) where that lies near the starting structure, and from the starting structure too where the guess goes far. A few collinear magnetic orders are tried wherever a moment survives, and the relaxation keeps the starting symmetry unless such an order lowers it. All this is at 0 K, for perfectly ordered crystals, without zero-point energy, spin–orbit coupling, a Hubbard U or long-range dispersion forces. ABINIT's PAW files are the JTH set, which was made with PBE.", "caveats": ["With this program's PAW files, the formation energies of some oxides, nitrides and fluorides lay 0.04 to 0.07 eV per atom from another program's in tests."]}, "structure": {"cell": {"a": 6.117, "c": 11.453}, "sites": [["Y", "2a", 0, 0, 0], ["Y", "4b", "1/3", "2/3", 0.0449], ["Mn", "6c", 0.3338, 0, 0.276], ["O", "2a", 0, 0, 0.2988], ["O", "4b", "1/3", "2/3", 0.257], ["O", "6c", 0.306, 0, 0.113], ["O", "6c", 0.3601, 0, 0.4387]], "relaxed_in": "r²SCAN", "starting_structure": "a measured one from the Crystallography Open Database", "before_relaxation": {"space_group": "P6_3cm", "cell": {"a": 6.139, "c": 11.407}, "sites": [["Y", "2a", 0, 0, 0], ["Y", "4b", "1/3", "2/3", 0.0408], ["Mn", "6c", 0.3352, 0, 0.2743], ["O", "2a", 0, 0, 0.2961], ["O", "4b", "1/3", "2/3", 0.2557], ["O", "6c", 0.3083, 0, 0.1116], ["O", "6c", 0.3587, 0, 0.4371]]}}, "values": {"volume_Å3_per_atom": 12.37, "density_g_per_cm3": 5.15, "formation_energy_eV_per_atom": -3.029, "band_gap_eV": 0.96, "least_direct_gap_eV": 0.96, "magnetic_order": "ferrimagnetic", "net_spin_moment_μB_per_formula_unit": 1.33, "largest_atomic_spin_moment_μB": 3.16}, "measured": ["Measured at 293 K: a = 6.139 Å and c = 11.407 Å (Acta Crystallographica C, 2001; COD 2011820). The relaxed volume is 0.3% smaller. In the measured cell, the relaxed fractional coordinates put every atom within 0.03 Å of its measured place."], "notes_on_the_results": {"notes": ["Relaxed YMnO₃: space group P6_3cm, 30 atoms in the primitive cell, 12.37 Å³ per atom, 5.15 g/cm³", "Neighbours: Y1 and Y2 have 7 O at 2.27 to 2.43 Å. Mn has 5 O (2 at 1.87, 2 at 2.05 and 1 at 2.06 Å) [MnO₅ trigonal bipyramid]. O1 and O2 have 3 Mn at 2.05 to 2.06 Å and 1 Y at 2.30 to 2.43 Å. O3 and O4 have 1 Mn at 1.87 Å and 3 Y at 2.27 to 2.31 Å. The shortest Y–Mn distance is 3.28 Å, Mn–Mn 3.53 Å and Y–Y 3.53 Å.", "Formation energy: −3.029 eV per atom, from hcp Y (space group P6_3/mmc, ferromagnetic in r²SCAN, unlike the real metal; the moments lower it by about 40 meV per atom), antiferromagnetic δ-Mn (space group Im-3m, lower in r²SCAN than its usual form) and O₂ molecules.", "Magnetism: undecided, since the lowest states are too close to rank with confidence. One has opposed spins and no net moment, and the results here are for another, which is ferrimagnetic, with a net moment of 1.33 μB per formula unit (μ₀M = 0.251 T). Spins are opposed in 2/3 of the Mn–Mn pairs at 3.53 Å. The moments within atomic spheres, whose radii are about 0.4 of each atom's shortest bond and so grow with it, are Mn 3.16 and −3.09 μB.", "This is the lowest state found from 11 collinear starts. On the structure relaxed from parallel spins, rougher runs with fewer k-points give the states these energies in meV per Mn, by the share of Mn–Mn pairs that are opposed: this order (2/3 at 3.55 Å and 4/9 at 6.07 Å), −35; 2/3 at 3.55 Å and 5/9 at 6.07 Å, −35; 2/3 at 3.55 Å and 1/3 at 6.07 Å, −34; 4/9 at 3.55 Å and 7/9 at 6.07 Å, −19.0; parallel, 0. With each relaxed and with the full k-points, this state lies 38 meV per Mn below parallel spins. The list leaves out further states, from −17.4 up. In the list, the state at 0 is a metal.", "Band gap (r²SCAN): 0.96 eV, direct, at Γ. Both edges belong to the majority spin."], "on_the_method": {"caveats": ["Its ground state is ferrimagnetic by opposed spins, unequal in size or number, on sites that are all alike in the starting structure."]}}, "run_times": {"this_calculation": ["ABINIT, r²SCAN single point, 18 runs (spin-polarised): from 22 min (30 atoms, 18 k-points, light settings) to 5.4 h (30 atoms, 108 k-points, light settings) on 16 vCPUs, summing to 23 h.", "The learned potential PET-OMat, finite-difference Hessian to precondition DFT's relaxation, 4 runs: from 9 s (30 atoms) to 18 s (60 atoms) on 4 vCPUs (AMD EPYC), summing to 59 s.", "ABINIT, r²SCAN relaxation, 3 runs (30 atoms, spin-polarised): from 70 min to 2.2 h (both of those: 32 k-points, 2 steps) on 16 vCPUs, summing to 4.6 h.", "ABINIT, r²SCAN relaxation, unfinished (60 atoms, 16 k-points, spin-polarised): 8.0 h on 16 vCPUs (AMD EPYC).", "ABINIT, r²SCAN single point, unfinished (60 atoms, 54 k-points, spin-polarised): 8.0 h on 16 vCPUs (Intel Xeon).", "ABINIT, r²SCAN single point with band energies (30 atoms, 108 k-points, bands at 80 k-points, spin-polarised): 56 min on 16 vCPUs (Intel Xeon).", "Together these used 717 vCPU-hours."]}}